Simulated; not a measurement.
{"formula": "Pb2Nb2O3(SeO3)4", "space_group": "C2/c", "property": "relaxed structure and ground state", "method": {"name": "r²SCAN", "program": "dft", "spin_orbit_shift_from": {"band gap": "r²SCAN+SOC", "formation energy": "r²SCAN+SOC"}, "in_general": "The crystal is relaxed with density functional theory in a plane-wave PAW code, using r²SCAN, a meta-GGA functional, with spin. DFT starts from a learned potential's guess (PET-MAD or PET-OMat) where that lies near the starting structure, and from the starting structure too where the guess goes far. A few collinear magnetic orders are tried wherever a moment survives, and the relaxation keeps the starting symmetry unless such an order lowers it. All this is at 0 K, for perfectly ordered crystals, without zero-point energy, spin–orbit coupling, a Hubbard U or long-range dispersion forces."}, "structure": {"cell": {"a": 26.686, "b": 7.062, "c": 7.706, "beta": 94.37}, "sites": [["Pb", "8f", 0.2033, 0.1111, 0.3125], ["Nb", "8f", 0.071, 0.492, 0.2385], ["Se", "8f", 0.0797, 0.0754, 0.5147], ["Se", "8f", 0.1888, 0.3911, 0.9384], ["O", "4e", 0, 0.4974, 0.25], ["O", "8f", 0.0747, 0.2286, 0.6891], ["O", "8f", 0.0754, 0.2236, 0.3363], ["O", "8f", 0.0753, 0.4259, 0.0149], ["O", "8f", 0.1407, 0.0221, 0.5307], ["O", "8f", 0.1485, 0.4957, 0.2866], ["O", "8f", 0.217, 0.2343, 0.813], ["O", "8f", 0.2339, 0.4373, 0.4515]], "relaxed_in": "r²SCAN", "starting_structure": "a measured one from the Crystallography Open Database", "before_relaxation": {"space_group": "C2/c", "cell": {"a": 26.493, "b": 7.001, "c": 7.686, "beta": 94.5}, "sites": [["Pb", "8f", 0.2024, 0.1119, 0.3125], ["Nb", "8f", 0.071, 0.4913, 0.2371], ["Se", "8f", 0.0787, 0.0733, 0.5139], ["Se", "8f", 0.1888, 0.391, 0.938], ["O", "4e", 0, 0.4969, 0.25], ["O", "8f", 0.074, 0.2281, 0.6875], ["O", "8f", 0.0751, 0.2215, 0.3364], ["O", "8f", 0.0747, 0.4265, 0.0152], ["O", "8f", 0.1396, 0.0171, 0.532], ["O", "8f", 0.1481, 0.4935, 0.2856], ["O", "8f", 0.2171, 0.2339, 0.8131], ["O", "8f", 0.2345, 0.4374, 0.4517]]}}, "values": {"volume_Å3_per_atom": 15.74, "density_g_per_cm3": 5.3, "formation_energy_eV_per_atom": -1.582, "cohesive_energy_eV_per_atom": 4.68, "band_gap_eV": 3.05, "least_direct_gap_eV": 3.08, "formation_energy_with_spin_orbit_eV_per_atom": -1.55, "band_gap_with_spin_orbit_eV": 3.02, "magnetic_order": "none"}, "measured": ["Measured at an unlisted temperature: a = 26.493 Å, b = 7.001 Å, c = 7.686 Å and β = 94.50° (Li et al., Inorganic Chemistry, 2010; COD 4315915). The relaxed volume is 1.9% larger. In the measured cell, the relaxed fractional coordinates put every atom within 0.05 Å of its measured place."], "notes_on_the_results": {"notes": ["Relaxed Pb₂Nb₂O₃(SeO₃)₄: space group C2/c, 46 atoms in the primitive cell, 15.74 Å³ per atom, 5.30 g/cm³", "Neighbours: Pb has 7 O at 2.40 to 3.00 Å [1 more O at 3.09 Å]. Nb has 6 O at 1.80 to 2.20 Å [NbO₆ octahedron, uneven bonds, angles 81 to 101°]. Se1 and Se2 have 3 O at 1.67 to 1.74 Å [SeO₃ trigonal pyramid]. O1 has 2 Nb at 1.90 Å (178° apart). O2, O3 and O6 have 1 Se at 1.72 to 1.74 Å and 1 Nb at 2.01 to 2.07 Å (Se–O–Nb 134 to 149°). O4 has 2 Nb at 1.80 and 2.20 Å (149° apart). O5 and O7 have 1 Se at 1.67 to 1.68 Å and 2 Pb at 2.47 to 2.80 Å. O8 has 1 Se at 1.71 Å and 3 Pb (1 at 2.40, 1 at 2.64 and 1 at 3.00 Å). The shortest Nb–Nb distance is 3.81 Å.", "Formation energy: −1.582 eV per atom, from fcc Pb (space group Fm-3m), bcc Nb (space group Im-3m), trigonal Se (space group P3_121) and O₂ molecules.", "Magnetism: no moments survive from a start with parallel spins.", "Band gap (r²SCAN): 3.05 eV, indirect, from a point near k = (0.47, 0.42, −0.15) to a point near k = (0, 0.25, 0). At their nearest, the two edges' k-points lie 0.22 Å⁻¹ apart. The least direct gap is 3.08 eV, at a point near k = (0.13, 0.37, −0.08). Here k is in the reciprocal axes of the conventional cell.", "Band gap in r²SCAN, with spin–orbit coupling: 3.02 eV, against 3.05 eV without it. With it the least direct gap is 3.05 eV.", "In r²SCAN the coupling raises the formation energy by 0.032 eV per atom, to −1.550."]}, "run_times": {"this_calculation": ["The learned potential PET-MAD, first guess at the structure, which DFT may not use (46 atoms): 17 s on 4 vCPUs (AMD EPYC).", "r²SCAN single point, 2 runs (46 atoms): 29 s (15 k-points, spin-polarised) and 47 s (64 k-points) on 16 vCPUs.", "r²SCAN single point (46 atoms, 9 k-points): 34 s on 4 vCPUs (Intel Xeon).", "r²SCAN relaxation (46 atoms, 15 k-points, 7 steps): 36 s on 16 vCPUs (AMD EPYC).", "r²SCAN single point with band energies, 3 runs (46 atoms, 15 k-points): from 45 s (bands at 30 k-points) to 53 s (bands at 40 k-points) on 16 vCPUs (Intel Xeon), summing to 2.5 min.", "r²SCAN+SOC single point with band energies (46 atoms, 9 k-points, bands at 14 k-points): 73 s on 16 vCPUs (Intel Xeon).", "Together these used 93 vCPU-minutes."]}}